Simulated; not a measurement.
{"formula": "Cs2ZnSe2", "space_group": "Ibam", "property": "band gap", "method": {"name": "HSE06, without phonons or spin–orbit coupling, but for the values that name the coupling", "program": "dft", "known_error": "In our tests on 150 semiconductors to which it gave 1 to 4 eV, HSE06 missed the measured gap by 0.3 eV on average, and was up to about 1 eV too narrow in ionic ones."}, "notes": ["HSE06's band edges were sought on its k-mesh, at points where the ground state's bands lie at or near their edges, and where its own levels pointed to a narrower gap. So a place that symmetry doesn't fix is usually taken from those bands, and is only rough.", "Coordinates of k are in the reciprocal axes of the conventional cell."], "values": {"band_gap_eV": 3.25, "gap_type": "indirect", "valence_top_at": "near k = (0, 0.85, 0.27)", "conduction_bottom_at": "Γ", "least_direct_gap_eV": 3.36, "least_direct_gap_at": "Γ", "band_gap_with_spin_orbit_eV": 3.2}, "structure": {"cell": {"a": 7.386, "b": 14.281, "c": 6.619}, "sites": [["Cs", "8j", 0.1689, 0.3527, 0], ["Zn", "4a", 0, 0, 0.25], ["Se", "8j", 0.1747, 0.0953, 0]], "relaxed_in": "r²SCAN+rVV10", "starting_structure": "a calculated one, made by putting other elements into a structure from the Materials Project or the Crystallography Open Database and relaxing it with the learned potential PET-OMat"}, "ground_state": {"method": "r²SCAN+rVV10", "program": "dft", "energy_above_hull_meV_per_atom": 0, "band_gap_eV": 2.76, "magnetic_order": "none"}, "notes_on_the_results": {"notes": ["The gap with spin–orbit coupling is HSE06's, less the 0.05 eV that the coupling takes from the gap in r²SCAN on this structure."]}, "run_times": {"this_property": ["HSE06 single point with band energies (10 atoms, 32 k-points, bands at 6 k-points): 21 s on 16 vCPUs (AMD EPYC).", "r²SCAN single point, 2 runs (10 atoms): 5 s (32 k-points) and 11 s (120 k-points) on 4 vCPUs (AMD EPYC 9R45).", "r²SCAN single point with band energies, 3 runs (10 atoms, 32 k-points): from 12 s (bands at 10 k-points) to 34 s (bands at 61 k-points) on 4 vCPUs (Intel Xeon), summing to 60 s.", "r²SCAN+SOC single point with band energies (10 atoms, 32 k-points, with a search for the band edges over many further k-points): 39 s on 16 vCPUs (Intel Xeon).", "Together these used 21 vCPU-minutes.", "Of these, the runs added for a study of the band edges with spin–orbit coupling (methods run: r²SCAN, r²SCAN+SOC) used 15 vCPU-minutes.", "A calculation may also rest on runs that weren't added for it."]}}